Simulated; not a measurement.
{"step": "Ni(CH2CHCH2)(Cp)* → Ni(Cp)* + CH2CHCH2*", "covered_by": "CH3*, 6 in the cell, or 5.2 a nm²", "abbreviations": {"Cp": "cyclopentadienyl, C5H5"}, "face": "NiSi₂(111)", "about": "Part of a network of reactions for the thermal atomic layer deposition of NiSi2 on itself. The slab was cut from the crystal at rev-vdW-DF2's lattice (a = 5.437 Å), and is 10.9 Å thick, with its lowest 50% of atoms held and Si outermost. In rev-vdW-DF2 it had the lowest surface energy of 18 endings of 9 low-index faces that aren't polar, each in its smallest cell, at chemical potentials midway between those of the film's equilibria with its two neighbouring solids. In rev-vdW-DF2's tests of this slab with Cl, CO and an adatom, a finer k-mesh than the energies' moved an energy of adsorption by up to 0.02 eV (2.5%), a wider cell (where the site was the same) by 0.009 eV (1.1%), and more held layers by 0.01 eV (1.2%), where the percentages are of those energies' mean size.", "method": "Plane-wave PAW DFT in our DFT code. rev-vdW-DF2 made the structures and vibrations, from starts that learned potentials proposed, and r²SCAN+rVV10, optB88-vdW and RPBE are single points on those structures. optB88-vdW is close kin to rev-vdW-DF2, so their agreement shows little. RPBE has no dispersion, so it binds large fragments too weakly, to the slab and to each other. A star marks what is adsorbed. Energies are electronic, with no zero-point energy unless they say so. PET-MAD ran with D3 dispersion. The slab is Ni36Si72, with its lowest 54 atoms held, in a cell of 1.15 nm² by 30 Å, with a dipole correction. Its k-mesh is 2×2 shifted for structures and 3×3 shifted for energies, which are extrapolated from a Gaussian smearing of 0.2 eV. Each energy had a search for lower electronic states. rev-vdW-DF2's also tested for a magnet, and the other methods have spin only where it found one. In a bond or a structure the slab's atoms are marked (s) and the layer's (l), and z is from the slab's highest atom under the layer alone. Atoms count as bonded within 1.22 times the sum of their covalent radii plus 0.1 Å, and hollows of different stacking aren't told apart. Wavenumbers are with the slab held still, so by the reduced mass the stretch of a bond to one of its atoms is too low, by up to about half where that atom is much the lighter. The layer is held still too, so the stretch of a heavy atom's bond to one of its light atoms can be several times too low. The layer's copies are spectators, and whatever the equation names is added to them. Every structure has that same count, which stay whole on the slab but are arranged anew, and its energy is taken against the layer alone, as its own search arranged it, which needn't be the lowest way. What is added can squeeze the spectators into the rest of a small cell, which can cost more than on a wide face at this coverage. Only a metal atom that is added, bare or in a complex, may bond to spectators, and not if one of its ligands is their like. Any other bond to one counts as another species, and so as another step. Whether such a layer would form, or last at a process's temperature, isn't tested here. Each reactant and product is at its lowest found, in a cell of its own with the whole layer. But Ni(CH2CHCH2)(Cp)* was sought by landing the free molecule, so a lower form may lie behind a barrier. A path may pass through such a form, and the values still count from the given one.", "the_layer_alone_in_rev-vdW-DF2": {"copies_by_their_bonds": {"C to 1 Si": 6}}, "search": "The learned potential PET-MAD began 32 scans, tried tops in 128 further arrangements of the spectators, and refined the lowest. DFT tried 1 of its lowest paths, and a lower one may exist. Moves between sites, of the spectators too, are taken to be faster than the step.", "known_errors": ["Against 15 barriers of small molecules on Ru, Rh, Ir and NiAl, derived from measurements (three are those of functionals that match molecular beams, one of them RPBE), the mean absolute error was 0.41 eV (46% of the mean size) in rev-vdW-DF2, 0.50 (55%) in r²SCAN+rVV10, 0.35 (39%) in optB88-vdW and 0.16 (18%) in RPBE. On average rev-vdW-DF2 put the 7 from the gas 0.56 eV (77%) too low, the 5 splittings on the surface 0.29 eV (31%) too low and the 3 recombinations 0.28 eV (22%) too high. In rev-vdW-DF2, 29 differences between them of over 0.2 eV (0.87 on average) were 58% off, and 86% had the right sign. So rev-vdW-DF2 missed our pass mark (0.2 eV and 25%, with differences under 50% off and 85% right in sign). RPBE met it. Trends between faces are barely tested. No measured case had a halogen, a precursor or a large ligand, or was on Mo or a silicide.", "In all 26 whole reactions that were checked against tabulated enthalpies (of metal halides, carbonyls and RuO₄), all four methods put the way from the gaseous precursor to the film too far uphill, by a mean 1.6 to 1.9 eV a molecule (47% to 57% of the mean size). Their spread doesn't show this error, and how it's shared among the steps is unknown.", "That check is of clean faces. Among spectators only two values were checked, water's binding among O on Ru and CO's barrier to burning among O on Rh (with 0.44 of a layer, against the measured 0.5), and the mean absolute error was 0.18 eV (20% of the mean size) in rev-vdW-DF2, 0.33 (37%) in r²SCAN+rVV10, 0.18 (21%) in optB88-vdW and 0.27 (30%) in RPBE. These are too few for a pass.", "A lower arrangement may exist. A fragment that is no step's reactant has seldom had such a start.", "Of 161 random states and tops on covered faces, a search twice as long from another seed found one lower by over 0.1 eV for 29 (18%), by 1.12 eV at most, and only a higher one for 25. It found one for 1 of the 2 that had none.", "In 14 random cases with no spin in the narrower cells, VASP's r²SCAN+rVV10 gave the saddles' heights over their two ends within 0.008 eV of this program's on average (1.0% of their mean size), and 0.04 eV at worst."], "outcome": "The top is a saddle that was converged on DFT's forces, with a negative curvature along its mode. DFT relaxations from its two sides gave the structures before and after it. Those could stop at 0.05 eV/Å, so either may be a shelf and no true minimum. It's the highest point of a path of several stages, not all of which DFT followed.", "top_above_the_reactants_eV": {"covered": {"rev-vdW-DF2": 0.57, "r²SCAN+rVV10": 0.74, "optB88-vdW": 0.5, "RPBE": 0.33, "range": "0.41 eV, 77% of their mean size (0.24 eV without RPBE)"}, "clean": {"rev-vdW-DF2": 0.31, "r²SCAN+rVV10": 0.43, "optB88-vdW": 0.25, "RPBE": 0.27}}, "top_above_the_free_molecule_eV": {"covered": {"rev-vdW-DF2": -0.15, "r²SCAN+rVV10": -0.18, "optB88-vdW": -0.4, "RPBE": 1.71, "range": "2.11 eV, 346% of their mean size (0.25 eV without RPBE)", "signs": "differ, but only by RPBE's"}, "clean": {"rev-vdW-DF2": -1.41, "r²SCAN+rVV10": -1.51, "optB88-vdW": -1.59, "RPBE": -0.18}}, "rise_of_the_top_from_the_clean_face_eV": {"rev-vdW-DF2": 1.26, "r²SCAN+rVV10": 1.33, "optB88-vdW": 1.19, "RPBE": 1.89, "range": "0.70 eV, 49% of their mean size (0.14 eV without RPBE)", "signs": "agree"}, "entrance": "PET-MAD pressed the molecule through the layer onto the slab and lifted it off in several ways, and DFT relaxed only the highest point of the lowest one or two, with the height of its centre held and springs that keep its bonds from stretching far, which can raise it. A point whose layer then moved by over 0.8 Å is passed over, so the easiest way in may be lower. It lay 3.8 Å from the slab, and at -0.25 eV against the free molecule in rev-vdW-DF2. So no clear barrier over the gas was seen, but the potential may hide one further in. The layer moved by up to 0.6 Å in that relaxation, so a point further in may lie higher.", "rates": {"about": "By transition-state theory, at kT/h over the highest in free energy of the top and the two sides, with no tunnelling, diffusion or count of equivalent paths. Where two fragments meet, a constant is per site, and is to be multiplied by both coverages. The adsorbate's atoms vibrate harmonically on a rigid slab, with imaginary modes and those under 50 cm⁻¹ raised to that, which understates the entropy of what is loosely bound. They leave out the layer's own vibrations and the entropy of its arrangements. The products apart have no energy here, so no rise to them is counted.", "°C": [200, 300, 400], "forward": {"rev-vdW-DF2_zero_point_change_to_the_top_eV": -0.08, "rev-vdW-DF2_prefactor_over_the_top_at_300_°C_per_s": "5.4e+13", "log10_rate_constant_per_s": {"rev-vdW-DF2": [8.4, 9.4, 10.1], "r²SCAN+rVV10": [6.6, 8.0, 8.9], "optB88-vdW": [9.1, 10.0, 10.6], "RPBE": [10.9, 11.5, 11.9], "range": [4.3, 3.5, 3.0], "range_without_RPBE": [2.5, 2.0, 1.7]}}, "from_the_gas": {"about": "Of an ideal gas that is trapped at every collision, and then either leaves or takes this step, on 15 sites a nm². It assumes a free way to where the path begins, which may be a ready hole in the layer, so the real chance may be orders of magnitude lower.", "collisions_per_site_and_s_at_10_Pa": [6300.0, 5700.0, 5300.0], "log10_chance_per_collision_if_the_way_in_is_free": {"rev-vdW-DF2": [-3.8, -4.0, -4.0], "r²SCAN+rVV10": [-3.5, -3.7, -3.8], "optB88-vdW": [-1.2, -1.8, -2.2], "RPBE": [-23.6, -20.3, -17.9], "range": [22.4, 18.5, 15.7], "range_without_RPBE": [2.6, 2.2, 1.8]}}}, "in_rev-vdW-DF2": {"apart": {"Ni(CH2CHCH2)(Cp)*": "Ni to 1 Si; C to 1 Si", "CH2CHCH2*": "C to 1 Si"}, "along_the_path": {"before": {"eV_against_the_top_on_the_structures_mesh": -0.09, "parting_Ni1–C2_Å": 2.01, "bonded": "Ni to 1 Si; C to 1 Si"}, "top": {"eV_against_the_top_on_the_structures_mesh": 0.0, "parting_Ni1–C2_Å": 2.14, "bonded": "Ni to 1 Ni and 1 Si; C to 1 Si"}, "after": {"eV_against_the_top_on_the_structures_mesh": -1.09, "parting_Ni1–C2_Å": 4.94, "bonded": "Ni to 1 Ni and 2 Si; C to 1 Si"}}, "at_the_top": {"bonds_to_the_slab_Å": {"Ni1–Si(s)": [2.19], "Ni1–Ni(s)": [2.62], "C7–Si(s)": [1.95]}, "own_bonds_Å": {"Ni1–C2": 2.14, "C2–C5": 1.38, "C5–C7": 1.47, "Ni1–C12": 2.3, "C10–C12": 1.41, "Ni1–C14": 2.13, "C12–C14": 1.44, "C14–C16": 1.44, "C10–C18": 1.42, "C16–C18": 1.4}, "bader_charge_e": -0.85, "bader_charges_e": {"Ni1": 0.17, "C2": -0.14, "C5": -0.04, "C7": -0.57, "C10": -0.07, "C12": -0.15, "C14": -0.16, "C16": -0.06, "C18": -0.06}, "work_function_eV": {"the_layer_alone": 4.17, "with_it": 4.5}, "wavenumbers_cm-1": "43i 58 60 77 97 111 141 167 170 182 202 250 285 308 403 496 572 579 689 695 703 715 719 794 806 814 860 877 898 967 987 1012 1015 1035 1052 1058 1112 1185 1242 1263 1311 1321 1357 1397 1404 1438 1512 2947 2970 3018 3076 3098 3098 3100 3113 3118 3130", "to_the_nearest_spectators_Å": ["H13–H(l) 1.97", "H8–H(l) 2.03", "H9–H(l) 2.29"], "structure_Å": "Ni1 0.00 0.00 1.72; C2 1.30 1.14 2.97; H3 0.80 0.61 3.79; H4 1.07 2.21 2.88; C5 2.53 0.70 2.54; H6 2.83 -0.32 2.79; C7 3.57 1.52 1.90; H8 3.41 2.59 2.10; H9 4.57 1.24 2.27; C10 -0.39 -1.32 4.56; H11 0.26 -2.03 5.07; C12 -0.90 -1.46 3.25; H13 -0.89 -2.38 2.66; C14 -1.70 -0.31 2.97; H15 -2.48 -0.28 2.20; C16 -1.68 0.52 4.14; H17 -2.18 1.48 4.25; C18 -0.87 -0.10 5.10; H19 -0.63 0.30 6.08; Ni(s) -0.02 -0.86 -0.76; Si(s) -0.09 1.41 0.04; Si(s) 3.70 1.40 -0.04; H(l) -0.47 -4.25 2.21; H(l) 2.73 4.49 2.33; H(l) 5.28 -0.93 2.30"}}, "notes": ["In RPBE the reactant lies above the free molecule at this structure, so barriers and rates from that state mean little there."], "run_times": ["a search for a fragment's layers with the learned potential PET-MAD (180 atoms): 7,710 s on 16 vCPUs (AMD EPYC).", "anneals by molecular dynamics, and relaxations with a learned potential, and not DFT (132 atoms): 97 s on one shared H100.", "relaxations with a learned potential, and not DFT (132 atoms): 1 s on one shared H100.", "rev-vdW-DF2 relaxation of a slab in our DFT code, 3 runs (132 atoms): 87 to 113 s each on 16 vCPUs (AMD EPYC).", "rev-vdW-DF2 single point on a slab in our DFT code, with a search for lower electronic states, 4 runs (132 to 151 atoms): 112 to 661 s each on 16 vCPUs (AMD EPYC, Intel Xeon).", "a search for a fragment's poses with the learned potential PET-MAD (127 atoms): 819 s on 16 vCPUs (AMD EPYC).", "a search for a step's saddles with the learned potential PET-MAD, 2 runs (127 to 151 atoms): 3,008 to 5,099 s each on 16 vCPUs (AMD EPYC).", "a search for a fragment's poses among spectators with the learned potential PET-MAD (151 atoms): 2,087 s on 16 vCPUs (Intel Xeon).", "rev-vdW-DF2 search for a saddle and its ends in our DFT code, with the learned potential PET-MAD choosing the steps (151 atoms): 3,166 s on 16 vCPUs (Intel Xeon).", "r²SCAN+rVV10 single point on a slab in our DFT code, with a search for lower electronic states, 2 runs (132 to 151 atoms): 225 to 295 s each on 16 vCPUs (AMD EPYC, Intel Xeon).", "optB88-vdW single point on a slab in our DFT code, with a search for lower electronic states, 2 runs (132 to 151 atoms): 110 to 144 s each on 16 vCPUs (Intel Xeon).", "RPBE single point on a slab in our DFT code, with a search for lower electronic states, 2 runs (132 to 151 atoms): 76 to 96 s each on 16 vCPUs (Intel Xeon).", "rev-vdW-DF2 force constants of an adsorbate by finite differences in our DFT code, 4 runs (151 atoms): 803 to 1,713 s each on 16 vCPUs (Intel Xeon)."]}